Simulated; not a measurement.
{"formula": "Bi7Ta3O18", "space_group": "P1", "property": "Bader charges", "method": {"name": "r²SCAN, with Bader's analysis of the density", "program": "our DFT code", "known_error": "In our tests on over 100 crystals, our DFT code's and VASP's mean charges of an element differed by 0.01 e in the median, and by about 0.3 e at most, in perchlorates, where our DFT code's match a calculation with all the electrons."}, "notes": ["Sites are numbered by element in the order of the structure's list, and are given only where an element's atoms differ by 0.05 e or more.", "A Bader charge is not an oxidation state: in a salt it's usually smaller, and in an alloy it also counts how the atoms share the space.", "Our own script averages the atoms' charges, and gives any maximum of the density on a bond between two like atoms of a non-metal or metalloid to those atoms.", "The values leave out spin–orbit coupling.", "The remaining notes are on the crystal's structure and ground state.", "With spin–orbit coupling a gap in r²SCAN is usually too narrow, so it needn't be nearer the real one than the gap without."], "caution": "The crystal's structure or ground state is in some doubt; see the notes after the results.", "values": {"mean_charges_e": {"Bi": 1.97, "Ta": 3.03, "O": -1.27}, "charges_of_unlike_sites_e": {"Bi1": 1.97, "Bi2": 2.01, "Bi3": 2.0, "Bi4": 1.99, "Bi5": 2.0, "Bi6": 1.99, "Bi7": 1.95, "Bi8": 1.95, "Bi9": 2.01, "Bi10": 1.99, "Bi11": 1.96, "Bi12": 1.93, "Bi13": 1.92, "Bi14": 1.96, "O1": -1.29, "O2": -1.28, "O3": -1.28, "O4": -1.29, "O5": -1.28, "O6": -1.28, "O7": -1.27, "O8": -1.29, "O9": -1.27, "O10": -1.24, "O11": -1.26, "O12": -1.24, "O13": -1.28, "O14": -1.26, "O15": -1.3, "O16": -1.29, "O17": -1.28, "O18": -1.27, "O19": -1.28, "O20": -1.29, "O21": -1.28, "O22": -1.26, "O23": -1.24, "O24": -1.24, "O25": -1.27, "O26": -1.25, "O27": -1.3, "O28": -1.28, "O29": -1.3, "O30": -1.24, "O31": -1.3, "O32": -1.29, "O33": -1.26, "O34": -1.26, "O35": -1.27, "O36": -1.25}, "mean_basin_volumes_Å3": {"Bi": 18.8, "Ta": 9.1, "O": 14.0}}, "structure": {"cell": {"a": 6.655, "b": 7.613, "c": 16.687, "alpha": 103.15, "beta": 94.23, "gamma": 90.06}, "sites": [["Bi", "1a", 0, 0, 0], ["Bi", "1a", 0.0025, 0.4811, 0.9764], ["Bi", "1a", 0.132, 0.0336, 0.5845], ["Bi", "1a", 0.1297, 0.5413, 0.6197], ["Bi", "1a", 0.2998, 0.9045, 0.7992], ["Bi", "1a", 0.3573, 0.3889, 0.7959], ["Bi", "1a", 0.4681, 0.7556, 0.016], ["Bi", "1a", 0.4751, 0.2534, 0.0173], ["Bi", "1a", 0.6162, 0.8046, 0.616], ["Bi", "1a", 0.6292, 0.2927, 0.5884], ["Bi", "1a", 0.669, 0.0984, 0.2009], ["Bi", "1a", 0.7206, 0.5939, 0.1897], ["Bi", "1a", 0.9013, 0.7033, 0.4116], ["Bi", "1a", 0.9587, 0.2159, 0.4048], ["Ta", "1a", 0.1915, 0.8427, 0.188], ["Ta", "1a", 0.1952, 0.341, 0.1902], ["Ta", "1a", 0.418, 0.4611, 0.4167], ["Ta", "1a", 0.4237, 0.9566, 0.4119], ["Ta", "1a", 0.828, 0.6462, 0.7936], ["Ta", "1a", 0.8334, 0.1417, 0.7908], ["O", "1a", 0.1228, 0.579, 0.7598], ["O", "1a", 0.1276, 0.1781, 0.7781], ["O", "1a", 0.1179, 0.505, 0.434], ["O", "1a", 0.1239, 0.9272, 0.4443], ["O", "1a", 0.1348, 0.5978, 0.2007], ["O", "1a", 0.1625, 0.3143, 0.0606], ["O", "1a", 0.1655, 0.739, 0.0616], ["O", "1a", 0.2421, 0.0777, 0.1605], ["O", "1a", 0.2882, 0.8222, 0.6656], ["O", "1a", 0.303, 0.9275, 0.2993], ["O", "1a", 0.3086, 0.9812, 0.9652], ["O", "1a", 0.3179, 0.3677, 0.2978], ["O", "1a", 0.316, 0.4717, 0.9347], ["O", "1a", 0.333, 0.3243, 0.6473], ["O", "1a", 0.3575, 0.2192, 0.4375], ["O", "1a", 0.4568, 0.9779, 0.5372], ["O", "1a", 0.4601, 0.563, 0.5369], ["O", "1a", 0.4711, 0.6983, 0.3952], ["O", "1a", 0.4912, 0.3664, 0.156], ["O", "1a", 0.4913, 0.7872, 0.1577], ["O", "1a", 0.5472, 0.1005, 0.8026], ["O", "1a", 0.553, 0.7032, 0.8035], ["O", "1a", 0.6449, 0.0378, 0.0725], ["O", "1a", 0.6947, 0.0068, 0.4012], ["O", "1a", 0.6992, 0.4034, 0.4058], ["O", "1a", 0.7378, 0.5294, 0.0644], ["O", "1a", 0.7766, 0.5397, 0.6687], ["O", "1a", 0.7744, 0.1382, 0.6723], ["O", "1a", 0.798, 0.41, 0.8208], ["O", "1a", 0.8812, 0.7813, 0.5385], ["O", "1a", 0.8872, 0.8817, 0.764], ["O", "1a", 0.9038, 0.1604, 0.912], ["O", "1a", 0.9113, 0.8939, 0.197], ["O", "1a", 0.9153, 0.2987, 0.2016], ["O", "1a", 0.9311, 0.7474, 0.9066], ["O", "1a", 0.9693, 0.2572, 0.533]], "relaxed_in": "r²SCAN", "starting_structure": "a measured one from the Crystallography Open Database"}, "ground_state": {"method": "r²SCAN", "program": "our DFT code", "energy_above_hull_meV_per_atom": 3, "magnetic_order": "none"}, "notes_on_the_results": {"notes": ["The remaining notes are on the crystal's structure and ground state.", "The ground state's band edges weren't searched for again with spin–orbit coupling, so its gap with that may be too wide.", "Without spin–orbit coupling, a wide gap in r²SCAN of an oxide of Bi is typically within about 10% of the measured edge of absorption."]}, "run_times": {"this_property": ["Our DFT code, r²SCAN single point with Bader charges (56 atoms, 48 k-points): 1.7 min on 16 vCPUs (AMD EPYC)."]}}